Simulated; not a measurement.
{"formula": "Te", "space_group": "R-3m", "property": "one free layer's structure and bands, and the energy to peel it off the crystal", "method": {"name": "r²SCAN+rVV10, with HSE06 for the gap that is marked so", "program": "dft", "known_error": "In our tests its exfoliation energies lay within the wide scatter of measurements for three crystals and 35% under the one measurement for a fourth, the gaps of 11 monolayers were on average a fifth narrower than tunnelling spectra give on a substrate (which itself narrows them), and the ionisation energies of three dichalcogenides were within 0.15 eV of the usual values on a substrate, so that with the narrow gaps their affinities came out 0.4 to 0.6 eV too large, while wide-gap BN's ionisation energy was 1.5 eV too small. Those tests were all without HSE06."}, "notes": ["The layer's other figures leave out spin–orbit coupling.", "The shortest contact between the crystal's layers is Te–Te.", "The layer was relaxed with about 14 Å of vacuum between its images, keeping its symmetry, and wasn't tested for distortions or unstable vibrations. Its cell is converged to about 0.3% by its stress, with any steps made between relaxations in fixed cells.", "The space group and the ground state are the bulk crystal's, as are the sizes of the errors in the later notes, though their warnings about the method hold for the layer too.", "The remaining notes are on the crystal's structure and ground state.", "The ground state's two gaps alone don't show whether spin–orbit coupling has inverted the bands.", "With spin–orbit coupling a gap in r²SCAN+rVV10 is usually too narrow, unless the bands are inverted, so it needn't be nearer the real one than the gap without."], "caution": "Some of these results are doubtful; see the notes after them.", "values": {"exfoliation_energy_meV_per_Å2": 20.5, "exfoliation_energy_meV_per_atom": 104, "exfoliation_energy_from_a_better_stacking_meV_per_Å2": 22.7, "layer_band_gap_eV": 0.85, "layer_gap_is_direct": false, "layer_least_direct_gap_eV": 0.99, "layer_valence_top_at": "a point 0.3 of the way from Γ to K", "layer_conduction_bottom_at": "Γ", "layer_band_gap_hse06_eV": 1.04, "layer_band_gap_with_spin_orbit_eV": 0.51, "layer_ionisation_energy_eV": 5.24, "layer_electron_affinity_eV": 4.39, "layer_magnetic_order": "none", "layer_thickness_between_outermost_nuclei_Å": 3.62, "layer_strain_when_freed_percent": 0.0, "layer_spacing_in_the_crystal_Å": 6.74, "shortest_contact_between_layers_Å": 3.92}, "structure": {"free_layer": {"layer_group_in_its_standard_setting": "p-3m1", "cell": {"a": 4.192, "b": 4.192, "gamma": 120.0}, "columns": ["element", "x", "y", "height_Å"], "atoms": [["Te", 0.3333, 0.6667, -1.81], ["Te", 0.0, 0.0, 0.0], ["Te", 0.6667, 0.3333, 1.81]], "relaxed_in": "r²SCAN+rVV10"}, "bulk_crystal": {"cell": {"a": 4.192, "c": 20.224}, "sites": [["Te", "3a", 0, 0, 0], ["Te", "6c", 0, 0, 0.2428]], "relaxed_in": "r²SCAN+rVV10", "starting_structure": "a calculated one from the Open Quantum Materials Database"}}, "ground_state": {"method": "r²SCAN+rVV10", "program": "dft", "energy_above_hull_meV_per_atom": 88, "magnetic_order": "none"}, "notes_on_the_results": {"notes": ["By an estimate from runs of rigid layers, the crystal would gain 2.2 meV/Å² by sliding its layers to another stacking.", "Where the edges lie is less sure than the gap, since other valleys may come close.", "In HSE06, by the DFT code, at the same positions and without spin–orbit coupling, the layer's gap is 1.04 eV, indirect by 0.17 eV. The crystal's gap in HSE06 is 0.46 eV.", "In the DFT code's r²SCAN+rVV10, the layer's gap is 0.51 eV with spin–orbit coupling and 0.85 eV without.", "The remaining notes are on the crystal's structure and ground state.", "The crystal lies 88 meV per atom above another structure of this formula, a measured one (COD 9008580) in space group P3_221, whose strongest bonds, judged by their lengths, form chains.", "In r²SCAN+rVV10, a gap as narrow as this crystal's is often half the real one, or less."]}, "run_times": {"this_property": ["r²SCAN+rVV10 single point, 8 runs (3 atoms): from 4 s (64 k-points, cell with vacuum) to 11 s (384 k-points) on 4 vCPUs (AMD EPYC), summing to 47 s.", "r²SCAN+rVV10 relaxation in a fixed cell, 2 runs (3 atoms, 64 k-points, cell with vacuum, 4 steps): 7 s each on 4 vCPUs (AMD EPYC).", "r²SCAN+rVV10 single point with band energies, 12 runs (3 atoms, 64 k-points, cell with vacuum): from 5 s (bands at 12 k-points) to 10 s (bands at 72 k-points) on 4 vCPUs (AMD EPYC), summing to 80 s.", "HSE06 single point with band energies, 2 runs (3 atoms): 21 s (98 k-points, bands at 4 k-points, cell with vacuum) and 21 s (196 k-points, bands at 6 k-points) on 16 vCPUs (AMD EPYC).", "r²SCAN+rVV10+SOC single point with band energies (3 atoms, 72 k-points, bands at 12 k-points, cell with vacuum): 12 s on 4 vCPUs (AMD EPYC).", "r²SCAN+rVV10+SOC single point with band energies (3 atoms, 72 k-points, with a search for the band edges over many further k-points, cell with vacuum): 8 s on 16 vCPUs (AMD EPYC).", "Together these used 24 vCPU-minutes."]}}